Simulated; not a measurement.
{"formula": "Y3Ga5O12", "space_group": "Ia-3d", "property": "point defect", "of": {"defect": "Ga on Y's site"}, "method": {"name": "DD-RSH-CAM supercell at one k-point, with the atoms held where r²SCAN left them after a search in PBEsol, and corrected for its size", "program": "VASP 6.6.1, with our DFT code for the band gap and the permittivities, and pydefect 0.10.1 for the correction", "known_error": "This sort of defect wasn't checked systematically, but donors' levels deeper than 0.1 eV were 0.4 eV from measured ones on average, and anion vacancies' 0.2 eV."}, "notes": ["The remaining notes are on the crystal's structure and ground state.", "The gap in r²SCAN is typically 20 to 30% too narrow, by our tests."], "caution": "Some of these results are doubtful; see the notes after them.", "values": {"host_band_gap_eV": 6.8, "stable_charges": [2, 1, 0, -2], "transition_levels": [{"charges": "+2/+1", "above_valence_band_eV": 1.51, "below_conduction_band_eV": 5.29}, {"charges": "+1/0", "above_valence_band_eV": 1.92, "below_conduction_band_eV": 4.88}, {"charges": "0/-2", "above_valence_band_eV": 5.74, "below_conduction_band_eV": 1.06}]}, "structure": {"cell": {"a": 12.282}, "sites": [["Y", "24c", 0.125, 0, 0.25], ["Ga", "16a", 0, 0, 0], ["Ga", "24d", 0.375, 0, 0.25], ["O", "96h", 0.0276, 0.0552, 0.6499]], "relaxed_in": "r²SCAN", "starting_structure": "a measured one from the Crystallography Open Database"}, "ground_state": {"method": "r²SCAN", "program": "our DFT code", "energy_above_hull_meV_per_atom": 0, "magnetic_order": "none"}, "notes_on_the_results": {"notes": ["Charges from +4 to −2 were calculated, in a supercell of 80 atoms whose images lie 10.6 Å apart. There, at one mean-value k-point, away from Γ, VASP relaxed 21 defect structures with PBEsol, and then, with r²SCAN, the best at each charge that the defect held. A relaxation stops, often at its first step in the second functional, once it is predicted to gain under 4 meV more in the first or 8 meV in the second, and that gain is counted. One that runs out of steps may have up to 50 meV left. The size correction (after Kumagai and Oba) uses a static permittivity of 12.5.", "VASP then ran DD-RSH-CAM on six of the defect's structures and on the perfect cell, with the atoms held. Those are the states that were stable in r²SCAN or might become so, and the hybrid hasn't tested any other charge. The valence-band top is the perfect cell's highest level, moved by r²SCAN's step from its k-point to the true top, and the gap of 6.8 eV is DD-RSH-CAM's by our DFT code. DD-RSH-CAM's share of exact exchange falls from 100% at short range to 26% at long range, which is the inverse of the crystal's electronic permittivity, and is half way between at 0.3 Å.", "As the Fermi level rises through the gap, the defect's charge goes from +2 to +1, then 0, then −2. (+2/+1) lies 1.51 eV above the valence-band top and 5.29 eV below the conduction-band bottom. (+1/0) lies 1.92 eV above the valence-band top and 4.88 eV below the conduction-band bottom. (0/−2) lies 5.74 eV above the valence-band top and 1.06 eV below the conduction-band bottom. It takes more than one electron at once (negative U), and there the charge −1 lies 0.20 eV higher.", "Counting from the valence-band top, the study from r²SCAN's energies, in HSE06's gap of 5.3 eV, has (+1/0) at 1.17 eV; (0/−2) at 4.71 eV. That puts (+1/0) 4.18 eV and (0/−2) 0.64 eV below HSE06's conduction-band bottom. That study's energy at a charge of +1 isn't plain r²SCAN's, whose self-interaction tends to spread a carrier. The trapped hole's energy is taken from its orbital, as calculated in the same structure without that carrier.", "At a charge of 0, it has 6 O at 2.06 to 2.22 Å, where Y had 8 O at 2.34 to 2.44 Å (of which 2 O are now 3.00 Å away), and lies 0.5 Å off the site. At a charge of +1, with one unpaired electron and 79% of the atoms' spin on one O, it has 6 O at 2.01 to 2.28 Å, where Y had 8 O at 2.34 to 2.44 Å (of which 2 O are now 2.99 to 3.28 Å away), and lies 0.5 Å off the site. At a charge of −2, it has 8 O at 2.55 to 2.60 Å and 2 Ga at 3.02 Å, where Y had 8 O at 2.34 to 2.44 Å and 2 Ga at 3.07 Å. At a charge of +2, it has 5 O at 1.91 to 2.03 Å, where Y had 8 O at 2.34 to 2.44 Å (of which 3 O are now 2.70 to 3.30 Å away), and lies 0.7 Å off the site, and one O atom has moved 1.5 Å towards the defect's site.", "At a charge of +2, DD-RSH-CAM leaves a force of 1.4 eV/Å, net of any in the perfect cell, on an atom, so that state might gain up to some tenths of an eV by relaxing. With self-interaction taken out, the study in r²SCAN traps a hole 1.17 eV from the valence-band top, at a charge of +1. Methods can differ by half an eV or more on such a carrier, even on one structure.", "An electron that might trap itself beside it wasn't sought. Places off the site weren't searched at a charge of 0, and so small an ion may lie lower at one. This Ga has no valence electron left to give once the defect's charge is 0, so at +2 the further holes are on the host's atoms, some of which may have formed a new bond. Only the nearest neighbours are listed, so longer bonds may be left out.", "In the study in r²SCAN, the last hole at a charge of +2 is bound hardly more deeply, if at all, than one that traps itself in the perfect crystal, which gains 0.60 eV with its self-interaction avoided. So it may belong or pass to the host, and that charge may not be stable. In our tests on nine oxides of Zn, Cd or main-group metals, DD-RSH-CAM's gap was always wider than the measured one, by 0.7 eV on average. So this gap may be too wide, and levels may lie nearer one edge or both than is given."]}, "run_times": {"this_property": ["Our DFT code, r²SCAN DFPT permittivity and Born charges with their ground state (80 atoms, 3×3×3 k-mesh, further k-points of its own for the field's response): 5 s on one H100 GPU.", "Our DFT code, RPA@r²SCAN dielectric matrix at one q-point with its ground state (80 atoms, 1 k-point, 3,864 empty bands, 100 eV screening cutoff): 6.0 min on 16 vCPUs (AMD EPYC).", "Our DFT code, DD-RSH-CAM single point (80 atoms, 2×2×2 k-mesh): 4.6 min on 32 vCPUs (AMD EPYC).", "Our DFT code, r²SCAN single point (80 atoms, 3×3×3 k-mesh): 10 s on 16 vCPUs (AMD EPYC).", "Our DFT code, HSE06 single point (80 atoms, 2×2×2 k-mesh): 2.6 min on 32 vCPUs (AMD EPYC).", "Our DFT code, r²SCAN single point with band energies (80 atoms, 3×3×3 k-mesh, bands at 4 k-points): 16 s on 16 vCPUs (AMD EPYC).", "Our DFT code, r²SCAN DFPT Γ-point phonons, permittivity and Born charges with their ground state (80 atoms, 3×3×3 k-mesh, further k-points of its own for the field's response): 7.0 min on 16 vCPUs (AMD EPYC).", "pydefect, finite-size charge corrections, 35 runs: 2 to 4 s each on 4 vCPUs, summing to 88 s.", "Its runs, timed or not, include those on the perfect crystal, and the semilocal search for the defect's structures."]}}